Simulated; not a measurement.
{"material": "amorphous Dy₀.₆Hf₀.₄O₁.₄₆N₀.₁₆ on GaN", "family": "amorphous insulators on GaN and silicon carbide", "design": {"channel": "GaN", "host": "Dy", "guest": "Hf", "share": 0.4, "nitrogen": 0.1}, "what": "one periodic stack of amorphous Dy₀.₆Hf₀.₄O₁.₄₆N₀.₁₆ and GaN(0001), with two interfaces", "formula": "Dy24Ga120Hf16H18N128O65", "method": "Quenched from the melt with the learned potential PET-MAD, and partly relaxed in r²SCAN (our DFT code) with the channel's inner planes held. The barriers use this stack's line-up, HSE06 edges for the channel, and dielectric-dependent PBE0 edges for the vibrating glass. The channel is two mirrored halves, whose backs are capped with hydrogen and face each other across a gap.", "check_against_measurements": {"summary": "Barriers for holes were compared with 18 photoemission values from three groups, mostly of simple oxides on GaN. A change of insulator within one group's values was 0.63 eV off, against 1.03 eV for predicting no change, but among the metal oxides alone it was hardly better than predicting no change. Barriers for electrons failed the same check (1.6 eV off, no better than no change), and oxynitrides, the interface's own dipole and the other properties are unchecked.", "properties": {"barrier for holes": {"bar": "missed, with an error in a change of 0.63 eV, where 0.5 was allowed and predicting no change gives 1.03", "least_change_taken_as_resolved": "0.65 eV"}}, "failed": {"barrier for electrons": "an error in a change of 1.63 eV, against a bar of 0.50 and 1.60 for predicting no change"}}, "known_limit": "Against 12 measured cases on GaN and SiC, ten of this method's conduction edges were within about 0.8 eV, as often high as low. MgO's was about 3 eV too low, and that of an oxide of Al and Ti 1.5 eV too high. So a change in the barrier for electrons between insulators was no better than predicting none. Where our DFT code holds a lanthanide's 4f shell in the core, it uses pslibrary's PAW files with an added f projector. That projector was set by agreement with VASP, so a repeat in VASP isn't wholly independent.", "caveats": ["The learned potential treated Dy as Y. DFT has Dy with its 4f shell in the core, so the edges leave out any 4f levels.", "By our own rule, a cell is partly crystallised if its cations' strongest Bragg peak is over half a perfect crystal's. Glassy ones have 0.15 to 0.4 of it, and some lie between.", "The hybrid's gaps of these glasses can miss those of real films by about 2 eV either way. Silica's is 9.9 eV against a measured 8.9 (Afanas'ev and Stesmans, 2000), and MgO's barriers on GaN are 2.3 eV for holes and 0.1 for electrons, against a measured 1.2 and 2.8 (Supardan and colleagues, 2019)."], "quench_ps": 13.8, "partly_crystallised": false, "strongest_bragg_peak_of_the_cations": 0.252, "barriers_ev": {"electrons": 1.29, "holes": 0.562}, "r2scan_gap_at_one_k_point_ev": 1.952, "largest_force_left_ev_angstrom": 0.095, "structure_from_learned_potential": {"lattice_angstrom": [[9.567, 5.524, 0.0], [-9.567, 5.524, 0.0], [0.0, 0.0, 45.372]], "sites_fractional": [["Ga", 0.9917, 0.4998, 0.6197], ["Ga", 0.1618, 0.8343, 0.6168], ["Ga", 0.9967, 0.0017, 0.6189], ["Ga", 0.1678, 0.346, 0.6188], ["Ga", 0.3289, 0.6705, 0.6179], ["Ga", 0.3284, 0.1618, 0.6189], ["Ga", 0.494, 0.4942, 0.6202], ["Ga", 0.6574, 0.8277, 0.6153], ["Ga", 0.4992, 0.9989, 0.6182], ["Ga", 0.6581, 0.3331, 0.6181], ["Ga", 0.8292, 0.6722, 0.6188], ["Ga", 0.8344, 0.1652, 0.6178], ["N", 0.1591, 0.6643, 0.6045], ["N", 0.3323, 0.999, 0.6038], ["N", 0.1638, 0.1718, 0.6063], ["N", 0.3339, 0.5058, 0.6042], ["N", 0.4936, 0.8334, 0.6029], ["N", 0.4926, 0.3289, 0.6038], ["N", 0.6598, 0.6607, 0.6039], ["N", 0.8292, 0.9968, 0.6039], ["N", 0.6669, 0.1688, 0.6052], ["N", 0.8272, 0.5016, 0.6055], ["N", 0.9958, 0.8365, 0.6038], ["N", 0.9965, 0.3361, 0.6046], ["Ga", 0.1655, 0.6658, 0.5612], ["Ga", 0.3337, 0.0002, 0.5611], ["Ga", 0.1664, 0.1676, 0.562], ["Ga", 0.3341, 0.501, 0.5613], ["Ga", 0.4986, 0.8332, 0.5604], ["Ga", 0.4988, 0.3328, 0.5612], ["Ga", 0.6657, 0.6648, 0.5611], ["Ga", 0.8331, 0.9996, 0.5609], ["Ga", 0.6668, 0.1671, 0.5615], ["Ga", 0.8329, 0.5004, 0.5617], ["Ga", 0.9992, 0.8338, 0.561], ["Ga", 0.9998, 0.3342, 0.5613], ["N", 0.0, 0.5, 0.547], ["N", 0.1667, 0.8333, 0.547], ["N", 0.0, 0.0, 0.547], ["N", 0.1667, 0.3333, 0.547], ["N", 0.3333, 0.6667, 0.547], ["N", 0.3333, 0.1667, 0.547], ["N", 0.5, 0.5, 0.547], ["N", 0.6667, 0.8333, 0.547], ["N", 0.5, 0.0, 0.547], ["N", 0.6667, 0.3333, 0.547], ["N", 0.8333, 0.6667, 0.547], ["N", 0.8333, 0.1667, 0.547], ["Ga", 0.0, 0.5, 0.5039], ["Ga", 0.1667, 0.8333, 0.5039], ["Ga", 0.0, 0.0, 0.5039], ["Ga", 0.1667, 0.3333, 0.5039], ["Ga", 0.3333, 0.6667, 0.5039], ["Ga", 0.3333, 0.1667, 0.5039], ["Ga", 0.5, 0.5, 0.5039], ["Ga", 0.6667, 0.8333, 0.5039], ["Ga", 0.5, 0.0, 0.5039], ["Ga", 0.6667, 0.3333, 0.5039], ["Ga", 0.8333, 0.6667, 0.5039], ["Ga", 0.8333, 0.1667, 0.5039], ["N", 0.1667, 0.6667, 0.4898], ["N", 0.3333, 1.0, 0.4898], ["N", 0.1667, 0.1667, 0.4898], ["N", 0.3333, 0.5, 0.4898], ["N", 0.5, 0.8333, 0.4898], ["N", 0.5, 0.3333, 0.4898], ["N", 0.6667, 0.6667, 0.4898], ["N", 0.8333, 1.0, 0.4898], ["N", 0.6667, 0.1667, 0.4898], ["N", 0.8333, 0.5, 0.4898], ["N", 0.0, 0.8333, 0.4898], ["N", 1.0, 0.3333, 0.4898], ["Ga", 0.1667, 0.6667, 0.4467], ["Ga", 0.3333, 1.0, 0.4467], ["Ga", 0.1667, 0.1667, 0.4467], ["Ga", 0.3333, 0.5, 0.4467], ["Ga", 0.5, 0.8333, 0.4467], ["Ga", 0.5, 0.3333, 0.4467], ["Ga", 0.6667, 0.6667, 0.4467], ["Ga", 0.8333, 1.0, 0.4467], ["Ga", 0.6667, 0.1667, 0.4467], ["Ga", 0.8333, 0.5, 0.4467], ["Ga", 0.0, 0.8333, 0.4467], ["Ga", 1.0, 0.3333, 0.4467], ["N", 0.0, 0.5, 0.4326], ["N", 0.1667, 0.8333, 0.4326], ["N", 0.0, 0.0, 0.4326], ["N", 0.1667, 0.3333, 0.4326], ["N", 0.3333, 0.6667, 0.4326], ["N", 0.3333, 0.1667, 0.4326], ["N", 0.5, 0.5, 0.4326], ["N", 0.6667, 0.8333, 0.4326], ["N", 0.5, 0.0, 0.4326], ["N", 0.6667, 0.3333, 0.4326], ["N", 0.8333, 0.6667, 0.4326], ["N", 0.8333, 0.1667, 0.4326], ["Ga", 0.0, 0.5, 0.3894], ["Ga", 0.1667, 0.8333, 0.3894], ["Ga", 0.0, 0.0, 0.3894], ["Ga", 0.1667, 0.3333, 0.3894], ["Ga", 0.3333, 0.6667, 0.3894], ["Ga", 0.3333, 0.1667, 0.3894], ["Ga", 0.5, 0.5, 0.3894], ["Ga", 0.6667, 0.8333, 0.3894], ["Ga", 0.5, 0.0, 0.3894], ["Ga", 0.6667, 0.3333, 0.3894], ["Ga", 0.8333, 0.6667, 0.3894], ["Ga", 0.8333, 0.1667, 0.3894], ["N", 0.1667, 0.6667, 0.3753], ["N", 0.3333, 1.0, 0.3753], ["N", 0.1667, 0.1667, 0.3753], ["N", 0.3333, 0.5, 0.3753], ["N", 0.5, 0.8333, 0.3753], ["N", 0.5, 0.3333, 0.3753], ["N", 0.6667, 0.6667, 0.3753], ["N", 0.8333, 1.0, 0.3753], ["N", 0.6667, 0.1667, 0.3753], ["N", 0.8333, 0.5, 0.3753], ["N", 0.0, 0.8333, 0.3753], ["N", 1.0, 0.3333, 0.3753], ["H", 0.3333, 1.0, 0.3528], ["H", 0.1667, 0.1667, 0.3528], ["H", 0.3333, 0.5, 0.3528], ["H", 0.5, 0.8333, 0.3528], ["H", 0.6667, 0.6667, 0.3528], ["H", 0.6667, 0.1667, 0.3528], ["H", 0.8333, 0.5, 0.3528], ["H", 0.0, 0.8333, 0.3528], ["H", 1.0, 0.3333, 0.3528], ["Ga", 0.0, 0.4972, 0.9993], ["Ga", 0.1678, 0.832, 0.9985], ["Ga", 0.998, 0.9996, 0.0029], ["Ga", 0.169, 0.3351, 0.0023], ["Ga", 0.3365, 0.6674, 0.9981], ["Ga", 0.3355, 0.1665, 0.0092], ["Ga", 0.4995, 0.4978, 0.0007], ["Ga", 0.6698, 0.8272, 0.9975], ["Ga", 0.5076, 0.9973, 0.9991], ["Ga", 0.6737, 0.3388, 0.9965], ["Ga", 0.8399, 0.6672, 0.0006], ["Ga", 0.8343, 0.1664, 0.9995], ["N", 0.1692, 0.6662, 0.013], ["N", 0.3376, 0.9986, 0.0133], ["N", 0.1683, 0.1673, 0.0157], ["N", 0.3348, 0.5016, 0.0145], ["N", 0.5033, 0.8304, 0.0133], ["N", 0.5041, 0.333, 0.0145], ["N", 0.6687, 0.6625, 0.0141], ["N", 0.8293, 0.9976, 0.0142], ["N", 0.6686, 0.1687, 0.0131], ["N", 0.8361, 0.4996, 0.0145], ["N", 0.0053, 0.8361, 0.0149], ["N", 0.0011, 0.3315, 0.0146], ["Ga", 0.1668, 0.6658, 0.0564], ["Ga", 0.3338, 0.997, 0.0578], ["Ga", 0.1652, 0.1669, 0.059], ["Ga", 0.334, 0.5014, 0.0574], ["Ga", 0.5008, 0.8324, 0.0565], ["Ga", 0.5036, 0.3359, 0.0581], ["Ga", 0.6677, 0.6673, 0.0569], ["Ga", 0.8312, 0.9994, 0.0571], ["Ga", 0.6672, 0.1676, 0.0563], ["Ga", 0.8336, 0.4997, 0.0569], ["Ga", 0.0006, 0.8329, 0.0575], ["Ga", 0.9993, 0.3333, 0.0574], ["N", 0.0, 0.5, 0.0713], ["N", 0.1667, 0.8333, 0.0713], ["N", 0.0, 0.0, 0.0713], ["N", 0.1667, 0.3333, 0.0713], ["N", 0.3333, 0.6667, 0.0713], ["N", 0.3333, 0.1667, 0.0713], ["N", 0.5, 0.5, 0.0713], ["N", 0.6667, 0.8333, 0.0713], ["N", 0.5, 0.0, 0.0713], ["N", 0.6667, 0.3333, 0.0713], ["N", 0.8333, 0.6667, 0.0713], ["N", 0.8333, 0.1667, 0.0713], ["Ga", 0.0, 0.5, 0.1145], ["Ga", 0.1667, 0.8333, 0.1145], ["Ga", 0.0, 0.0, 0.1145], ["Ga", 0.1667, 0.3333, 0.1145], ["Ga", 0.3333, 0.6667, 0.1145], ["Ga", 0.3333, 0.1667, 0.1145], ["Ga", 0.5, 0.5, 0.1145], ["Ga", 0.6667, 0.8333, 0.1145], ["Ga", 0.5, 0.0, 0.1145], ["Ga", 0.6667, 0.3333, 0.1145], ["Ga", 0.8333, 0.6667, 0.1145], ["Ga", 0.8333, 0.1667, 0.1145], ["N", 0.1667, 0.6667, 0.1286], ["N", 0.3333, 1.0, 0.1286], ["N", 0.1667, 0.1667, 0.1286], ["N", 0.3333, 0.5, 0.1286], ["N", 0.5, 0.8333, 0.1286], ["N", 0.5, 0.3333, 0.1286], ["N", 0.6667, 0.6667, 0.1286], ["N", 0.8333, 1.0, 0.1286], ["N", 0.6667, 0.1667, 0.1286], ["N", 0.8333, 0.5, 0.1286], ["N", 0.0, 0.8333, 0.1286], ["N", 1.0, 0.3333, 0.1286], ["Ga", 0.1667, 0.6667, 0.1717], ["Ga", 0.3333, 1.0, 0.1717], ["Ga", 0.1667, 0.1667, 0.1717], ["Ga", 0.3333, 0.5, 0.1717], ["Ga", 0.5, 0.8333, 0.1717], ["Ga", 0.5, 0.3333, 0.1717], ["Ga", 0.6667, 0.6667, 0.1717], ["Ga", 0.8333, 1.0, 0.1717], ["Ga", 0.6667, 0.1667, 0.1717], ["Ga", 0.8333, 0.5, 0.1717], ["Ga", 0.0, 0.8333, 0.1717], ["Ga", 1.0, 0.3333, 0.1717], ["N", 0.0, 0.5, 0.1858], ["N", 0.1667, 0.8333, 0.1858], ["N", 0.0, 0.0, 0.1858], ["N", 0.1667, 0.3333, 0.1858], ["N", 0.3333, 0.6667, 0.1858], ["N", 0.3333, 0.1667, 0.1858], ["N", 0.5, 0.5, 0.1858], ["N", 0.6667, 0.8333, 0.1858], ["N", 0.5, 0.0, 0.1858], ["N", 0.6667, 0.3333, 0.1858], ["N", 0.8333, 0.6667, 0.1858], ["N", 0.8333, 0.1667, 0.1858], ["Ga", 0.0, 0.5, 0.229], ["Ga", 0.1667, 0.8333, 0.229], ["Ga", 0.0, 0.0, 0.229], ["Ga", 0.1667, 0.3333, 0.229], ["Ga", 0.3333, 0.6667, 0.229], ["Ga", 0.3333, 0.1667, 0.229], ["Ga", 0.5, 0.5, 0.229], ["Ga", 0.6667, 0.8333, 0.229], ["Ga", 0.5, 0.0, 0.229], ["Ga", 0.6667, 0.3333, 0.229], ["Ga", 0.8333, 0.6667, 0.229], ["Ga", 0.8333, 0.1667, 0.229], ["N", 0.1667, 0.6667, 0.2431], ["N", 0.3333, 1.0, 0.2431], ["N", 0.1667, 0.1667, 0.2431], ["N", 0.3333, 0.5, 0.2431], ["N", 0.5, 0.8333, 0.2431], ["N", 0.5, 0.3333, 0.2431], ["N", 0.6667, 0.6667, 0.2431], ["N", 0.8333, 1.0, 0.2431], ["N", 0.6667, 0.1667, 0.2431], ["N", 0.8333, 0.5, 0.2431], ["N", 0.0, 0.8333, 0.2431], ["N", 1.0, 0.3333, 0.2431], ["H", 0.3333, 1.0, 0.2656], ["H", 0.1667, 0.1667, 0.2656], ["H", 0.3333, 0.5, 0.2656], ["H", 0.5, 0.8333, 0.2656], ["H", 0.6667, 0.6667, 0.2656], ["H", 0.6667, 0.1667, 0.2656], ["H", 0.8333, 0.5, 0.2656], ["H", 0.0, 0.8333, 0.2656], ["H", 1.0, 0.3333, 0.2656], ["O", 0.1761, 0.3271, 0.9609], ["Dy", 0.0715, 0.7416, 0.7502], ["Dy", 0.8525, 0.9568, 0.8777], ["O", 0.6551, 0.1993, 0.9061], ["Hf", 0.1365, 0.596, 0.8093], ["O", 0.9456, 0.9693, 0.7213], ["Dy", 0.4912, 0.1514, 0.9371], ["N", 0.7917, 0.1029, 0.7177], ["O", 0.8365, 0.6925, 0.6598], ["O", 0.4788, 0.1258, 0.7861], ["O", 0.181, 0.5049, 0.912], ["O", 0.2379, 0.7418, 0.8417], ["O", 0.5099, 0.9883, 0.9584], ["Dy", 0.3302, 0.9446, 0.6858], ["Hf", 0.4443, 0.7838, 0.8554], ["O", 0.25, 0.7818, 0.7808], ["O", 0.8448, 0.1499, 0.6587], ["O", 0.8682, 0.6681, 0.724], ["Dy", 0.0092, 0.8681, 0.9345], ["O", 0.4064, 0.2984, 0.8477], ["O", 0.5033, 0.6149, 0.9096], ["Hf", 0.6767, 0.6212, 0.7429], ["N", 0.3521, 0.0943, 0.8966], ["Dy", 0.5608, 0.2224, 0.8669], ["O", 0.4905, 0.5557, 0.7657], ["N", 0.2637, 0.2357, 0.7789], ["O", 0.6281, 0.8078, 0.6552], ["O", 0.7079, 0.2727, 0.8311], ["O", 0.3504, 0.5715, 0.8565], ["Hf", 0.8315, 0.3414, 0.9304], ["O", 0.489, 0.1491, 0.7079], ["O", 0.0503, 0.0578, 0.9061], ["Dy", 0.0454, 0.2095, 0.8065], ["O", 0.4595, 0.9965, 0.8465], ["N", 0.2907, 0.3476, 0.8973], ["O", 0.2473, 0.5319, 0.7855], ["O", 0.784, 0.3508, 0.7168], ["Hf", 0.817, 0.4252, 0.8024], ["O", 0.5137, 0.9986, 0.6591], ["Dy", 0.1369, 0.656, 0.9288], ["O", 0.9165, 0.5049, 0.9029], ["N", 0.4703, 0.4605, 0.6612], ["Dy", 0.0099, 0.8466, 0.6877], ["O", 0.0359, 0.3943, 0.8255], ["O", 0.7688, 0.7843, 0.7726], ["O", 0.989, 0.5316, 0.7741], ["O", 0.8273, 0.7724, 0.904], ["O", 0.3535, 0.8066, 0.8981], ["O", 0.1431, 0.7092, 0.7077], ["Dy", 0.6272, 0.0562, 0.8057], ["O", 0.1564, 0.846, 0.6568], ["Hf", 0.4351, 0.2987, 0.686], ["Hf", 0.2685, 0.9064, 0.875], ["Dy", 0.6736, 0.5881, 0.9341], ["O", 0.8249, 0.0252, 0.8018], ["Hf", 0.2262, 0.1612, 0.8759], ["O", 0.6427, 0.4784, 0.8864], ["O", 0.8572, 0.1849, 0.9585], ["O", 0.4762, 0.4738, 0.9606], ["O", 0.6423, 0.3308, 0.66], ["O", 0.0848, 0.7862, 0.8959], ["O", 0.6655, 0.7998, 0.9577], ["O", 0.1696, 0.8379, 0.9582], ["Dy", 0.5911, 0.2568, 0.7478], ["O", 0.9377, 0.2391, 0.9037], ["O", 0.1616, 0.3884, 0.6589], ["O", 0.5851, 0.5745, 0.831], ["Dy", 0.0582, 0.2141, 0.6857], ["Dy", 0.7951, 0.5115, 0.6856], ["Hf", 0.8097, 0.9842, 0.755], ["Dy", 0.4799, 0.6414, 0.6825], ["Dy", 0.1089, 0.3865, 0.8726], ["O", 0.3203, 0.6801, 0.6596], ["O", 0.6108, 0.944, 0.7615], ["Dy", 0.8748, 0.6417, 0.8719], ["O", 0.9876, 0.006, 0.6611], ["N", 0.0082, 0.1852, 0.7571], ["Dy", 0.2566, 0.4128, 0.7472], ["O", 0.8601, 0.6868, 0.9607], ["O", 0.077, 0.3942, 0.7146], ["Hf", 0.4705, 0.4897, 0.8717], ["O", 0.6535, 0.7528, 0.7165], ["O", 0.9777, 0.5052, 0.6618], ["N", 0.6741, 0.3482, 0.9553], ["O", 0.0675, 0.175, 0.8531], ["Hf", 0.9013, 0.2854, 0.7396], ["O", 0.9929, 0.4837, 0.9591], ["O", 0.0013, 0.0244, 0.9629], ["Hf", 0.0175, 0.1817, 0.9373], ["Dy", 0.5316, 0.8352, 0.9287], ["Hf", 0.6977, 0.7702, 0.8142], ["Dy", 0.4639, 0.391, 0.8009], ["Hf", 0.3273, 0.4825, 0.9334], ["O", 0.1905, 0.9953, 0.8461], ["Dy", 0.6823, 0.1741, 0.6822], ["O", 0.9388, 0.5848, 0.8288], ["O", 0.0937, 0.9282, 0.7753], ["O", 0.3396, 0.6598, 0.9566], ["Hf", 0.1549, 0.5606, 0.6857], ["O", 0.5844, 0.4368, 0.7187], ["O", 0.6256, 0.8802, 0.8808], ["Dy", 0.2741, 0.9822, 0.8037], ["O", 0.1891, 0.9619, 0.7201], ["O", 0.7714, 0.2533, 0.7747], ["N", 0.5383, 0.8119, 0.8154], ["O", 0.2544, 0.2539, 0.7121], ["Dy", 0.7815, 0.9398, 0.6845], ["O", 0.3261, 0.1355, 0.6597], ["O", 0.3348, 0.6083, 0.7195], ["Dy", 0.4285, 0.7367, 0.7673], ["O", 0.6744, 0.453, 0.7794], ["O", 0.8432, 0.8198, 0.8442], ["Hf", 0.1414, 0.0856, 0.7467]]}, "structure_after_r2scan": {"lattice_angstrom": [[9.567, 5.524, 0.0], [-9.567, 5.524, 0.0], [0.0, 0.0, 45.372]], "sites_fractional": [["Ga", 0.9952, 0.4995, 0.6198], ["Ga", 0.165, 0.834, 0.6168], ["Ga", 0.9995, 0.0007, 0.6189], ["Ga", 0.1698, 0.3446, 0.6189], ["Ga", 0.3321, 0.6693, 0.6179], ["Ga", 0.3314, 0.1609, 0.619], ["Ga", 0.4961, 0.4924, 0.6202], ["Ga", 0.6596, 0.8268, 0.6155], ["Ga", 0.5014, 0.9982, 0.6181], ["Ga", 0.6613, 0.3326, 0.6181], ["Ga", 0.8315, 0.6714, 0.619], ["Ga", 0.8372, 0.1642, 0.6177], ["N", 0.1621, 0.6639, 0.6046], ["N", 0.3349, 0.9985, 0.6036], ["N", 0.1665, 0.171, 0.6062], ["N", 0.336, 0.5047, 0.6042], ["N", 0.4962, 0.8326, 0.6028], ["N", 0.4953, 0.3278, 0.6038], ["N", 0.6623, 0.6601, 0.6039], ["N", 0.8315, 0.9955, 0.6038], ["N", 0.6695, 0.1681, 0.6051], ["N", 0.8303, 0.5014, 0.6054], ["N", 0.9984, 0.8356, 0.6038], ["N", 0.9989, 0.3357, 0.6044], ["Ga", 0.166, 0.6659, 0.5614], ["Ga", 0.334, 0.0003, 0.561], ["Ga", 0.1669, 0.1677, 0.5621], ["Ga", 0.3343, 0.5008, 0.5615], ["Ga", 0.4989, 0.8332, 0.5605], ["Ga", 0.4992, 0.3329, 0.5613], ["Ga", 0.6659, 0.6647, 0.5613], ["Ga", 0.8335, 0.9995, 0.561], ["Ga", 0.667, 0.167, 0.5616], ["Ga", 0.8332, 0.5005, 0.5619], ["Ga", 0.9993, 0.8336, 0.5611], ["Ga", 0.0001, 0.3342, 0.5614], ["N", 0.0, 0.5, 0.547], ["N", 0.1667, 0.8333, 0.547], ["N", 0.0, 0.0, 0.547], ["N", 0.1667, 0.3333, 0.547], ["N", 0.3333, 0.6667, 0.547], ["N", 0.3333, 0.1667, 0.547], ["N", 0.5, 0.5, 0.547], ["N", 0.6667, 0.8333, 0.547], ["N", 0.5, 0.0, 0.547], ["N", 0.6667, 0.3333, 0.547], ["N", 0.8333, 0.6667, 0.547], ["N", 0.8333, 0.1667, 0.547], ["Ga", 0.0, 0.5, 0.5039], ["Ga", 0.1667, 0.8333, 0.5039], ["Ga", 0.0, 0.0, 0.5039], ["Ga", 0.1667, 0.3333, 0.5039], ["Ga", 0.3333, 0.6667, 0.5039], ["Ga", 0.3333, 0.1667, 0.5039], ["Ga", 0.5, 0.5, 0.5039], ["Ga", 0.6667, 0.8333, 0.5039], ["Ga", 0.5, 0.0, 0.5039], ["Ga", 0.6667, 0.3333, 0.5039], ["Ga", 0.8333, 0.6667, 0.5039], ["Ga", 0.8333, 0.1667, 0.5039], ["N", 0.1667, 0.6667, 0.4898], ["N", 0.3333, 1.0, 0.4898], ["N", 0.1667, 0.1667, 0.4898], ["N", 0.3333, 0.5, 0.4898], ["N", 0.5, 0.8333, 0.4898], ["N", 0.5, 0.3333, 0.4898], ["N", 0.6667, 0.6667, 0.4898], ["N", 0.8333, 1.0, 0.4898], ["N", 0.6667, 0.1667, 0.4898], ["N", 0.8333, 0.5, 0.4898], ["N", 0.0, 0.8333, 0.4898], ["N", 1.0, 0.3333, 0.4898], ["Ga", 0.1667, 0.6667, 0.4467], ["Ga", 0.3333, 1.0, 0.4467], ["Ga", 0.1667, 0.1667, 0.4467], ["Ga", 0.3333, 0.5, 0.4467], ["Ga", 0.5, 0.8333, 0.4467], ["Ga", 0.5, 0.3333, 0.4467], ["Ga", 0.6667, 0.6667, 0.4467], ["Ga", 0.8333, 1.0, 0.4467], ["Ga", 0.6667, 0.1667, 0.4467], ["Ga", 0.8333, 0.5, 0.4467], ["Ga", 0.0, 0.8333, 0.4467], ["Ga", 1.0, 0.3333, 0.4467], ["N", 0.0, 0.5, 0.4326], ["N", 0.1667, 0.8333, 0.4326], ["N", 0.0, 0.0, 0.4326], ["N", 0.1667, 0.3333, 0.4326], ["N", 0.3333, 0.6667, 0.4326], ["N", 0.3333, 0.1667, 0.4326], ["N", 0.5, 0.5, 0.4326], ["N", 0.6667, 0.8333, 0.4326], ["N", 0.5, 0.0, 0.4326], ["N", 0.6667, 0.3333, 0.4326], ["N", 0.8333, 0.6667, 0.4326], ["N", 0.8333, 0.1667, 0.4326], ["Ga", 0.0, 0.5, 0.3894], ["Ga", 0.1667, 0.8333, 0.3894], ["Ga", 0.0, 0.0, 0.3894], ["Ga", 0.1667, 0.3333, 0.3894], ["Ga", 0.3333, 0.6667, 0.3894], ["Ga", 0.3333, 0.1667, 0.3894], ["Ga", 0.5, 0.5, 0.3894], ["Ga", 0.6667, 0.8333, 0.3894], ["Ga", 0.5, 0.0, 0.3894], ["Ga", 0.6667, 0.3333, 0.3894], ["Ga", 0.8333, 0.6667, 0.3894], ["Ga", 0.8333, 0.1667, 0.3894], ["N", 0.1667, 0.6667, 0.3753], ["N", 0.3333, 1.0, 0.3753], ["N", 0.1667, 0.1667, 0.3753], ["N", 0.3333, 0.5, 0.3753], ["N", 0.5, 0.8333, 0.3753], ["N", 0.5, 0.3333, 0.3753], ["N", 0.6667, 0.6667, 0.3753], ["N", 0.8333, 1.0, 0.3753], ["N", 0.6667, 0.1667, 0.3753], ["N", 0.8333, 0.5, 0.3753], ["N", 0.0, 0.8333, 0.3753], ["N", 1.0, 0.3333, 0.3753], ["H", 0.3333, 1.0, 0.3528], ["H", 0.1667, 0.1667, 0.3528], ["H", 0.3333, 0.5, 0.3528], ["H", 0.5, 0.8333, 0.3528], ["H", 0.6667, 0.6667, 0.3528], ["H", 0.6667, 0.1667, 0.3528], ["H", 0.8333, 0.5, 0.3528], ["H", 0.0, 0.8333, 0.3528], ["H", 1.0, 0.3333, 0.3528], ["Ga", 0.9998, 0.4979, 0.9992], ["Ga", 0.1678, 0.8335, 0.9984], ["Ga", 0.9976, 0.0005, 0.0027], ["Ga", 0.1692, 0.3362, 0.0018], ["Ga", 0.3363, 0.6686, 0.9977], ["Ga", 0.3351, 0.1672, 0.009], ["Ga", 0.4989, 0.4984, 0.0], ["Ga", 0.6688, 0.8272, 0.9972], ["Ga", 0.5077, 0.9978, 0.9989], ["Ga", 0.6734, 0.3398, 0.9963], ["Ga", 0.8393, 0.6678, 0.0002], ["Ga", 0.834, 0.1669, 0.9994], ["N", 0.1691, 0.6672, 0.0128], ["N", 0.3378, 0.9995, 0.0133], ["N", 0.1681, 0.1685, 0.0155], ["N", 0.3347, 0.5028, 0.0142], ["N", 0.5028, 0.8308, 0.0133], ["N", 0.5036, 0.3342, 0.0143], ["N", 0.6683, 0.6628, 0.0139], ["N", 0.829, 0.998, 0.0141], ["N", 0.6687, 0.1694, 0.0131], ["N", 0.8364, 0.5006, 0.0143], ["N", 0.0049, 0.837, 0.0147], ["N", 0.0014, 0.3323, 0.0145], ["Ga", 0.167, 0.666, 0.0561], ["Ga", 0.3339, 0.9971, 0.0576], ["Ga", 0.165, 0.1671, 0.0587], ["Ga", 0.334, 0.5015, 0.0571], ["Ga", 0.5006, 0.8323, 0.0563], ["Ga", 0.5038, 0.3363, 0.0577], ["Ga", 0.6675, 0.6671, 0.0566], ["Ga", 0.8308, 0.9994, 0.0569], ["Ga", 0.6672, 0.1677, 0.0562], ["Ga", 0.8337, 0.5, 0.0567], ["Ga", 0.0004, 0.8329, 0.0573], ["Ga", 0.9993, 0.3334, 0.0571], ["N", 0.0, 0.5, 0.0713], ["N", 0.1667, 0.8333, 0.0713], ["N", 0.0, 0.0, 0.0713], ["N", 0.1667, 0.3333, 0.0713], ["N", 0.3333, 0.6667, 0.0713], ["N", 0.3333, 0.1667, 0.0713], ["N", 0.5, 0.5, 0.0713], ["N", 0.6667, 0.8333, 0.0713], ["N", 0.5, 0.0, 0.0713], ["N", 0.6667, 0.3333, 0.0713], ["N", 0.8333, 0.6667, 0.0713], ["N", 0.8333, 0.1667, 0.0713], ["Ga", 0.0, 0.5, 0.1145], ["Ga", 0.1667, 0.8333, 0.1145], ["Ga", 0.0, 0.0, 0.1145], ["Ga", 0.1667, 0.3333, 0.1145], ["Ga", 0.3333, 0.6667, 0.1145], ["Ga", 0.3333, 0.1667, 0.1145], ["Ga", 0.5, 0.5, 0.1145], ["Ga", 0.6667, 0.8333, 0.1145], ["Ga", 0.5, 0.0, 0.1145], ["Ga", 0.6667, 0.3333, 0.1145], ["Ga", 0.8333, 0.6667, 0.1145], ["Ga", 0.8333, 0.1667, 0.1145], ["N", 0.1667, 0.6667, 0.1286], ["N", 0.3333, 1.0, 0.1286], ["N", 0.1667, 0.1667, 0.1286], ["N", 0.3333, 0.5, 0.1286], ["N", 0.5, 0.8333, 0.1286], ["N", 0.5, 0.3333, 0.1286], ["N", 0.6667, 0.6667, 0.1286], ["N", 0.8333, 1.0, 0.1286], ["N", 0.6667, 0.1667, 0.1286], ["N", 0.8333, 0.5, 0.1286], ["N", 0.0, 0.8333, 0.1286], ["N", 1.0, 0.3333, 0.1286], ["Ga", 0.1667, 0.6667, 0.1717], ["Ga", 0.3333, 1.0, 0.1717], ["Ga", 0.1667, 0.1667, 0.1717], ["Ga", 0.3333, 0.5, 0.1717], ["Ga", 0.5, 0.8333, 0.1717], ["Ga", 0.5, 0.3333, 0.1717], ["Ga", 0.6667, 0.6667, 0.1717], ["Ga", 0.8333, 1.0, 0.1717], ["Ga", 0.6667, 0.1667, 0.1717], ["Ga", 0.8333, 0.5, 0.1717], ["Ga", 0.0, 0.8333, 0.1717], ["Ga", 1.0, 0.3333, 0.1717], ["N", 0.0, 0.5, 0.1858], ["N", 0.1667, 0.8333, 0.1858], ["N", 0.0, 0.0, 0.1858], ["N", 0.1667, 0.3333, 0.1858], ["N", 0.3333, 0.6667, 0.1858], ["N", 0.3333, 0.1667, 0.1858], ["N", 0.5, 0.5, 0.1858], ["N", 0.6667, 0.8333, 0.1858], ["N", 0.5, 0.0, 0.1858], ["N", 0.6667, 0.3333, 0.1858], ["N", 0.8333, 0.6667, 0.1858], ["N", 0.8333, 0.1667, 0.1858], ["Ga", 0.0, 0.5, 0.229], ["Ga", 0.1667, 0.8333, 0.229], ["Ga", 0.0, 0.0, 0.229], ["Ga", 0.1667, 0.3333, 0.229], ["Ga", 0.3333, 0.6667, 0.229], ["Ga", 0.3333, 0.1667, 0.229], ["Ga", 0.5, 0.5, 0.229], ["Ga", 0.6667, 0.8333, 0.229], ["Ga", 0.5, 0.0, 0.229], ["Ga", 0.6667, 0.3333, 0.229], ["Ga", 0.8333, 0.6667, 0.229], ["Ga", 0.8333, 0.1667, 0.229], ["N", 0.1667, 0.6667, 0.2431], ["N", 0.3333, 1.0, 0.2431], ["N", 0.1667, 0.1667, 0.2431], ["N", 0.3333, 0.5, 0.2431], ["N", 0.5, 0.8333, 0.2431], ["N", 0.5, 0.3333, 0.2431], ["N", 0.6667, 0.6667, 0.2431], ["N", 0.8333, 1.0, 0.2431], ["N", 0.6667, 0.1667, 0.2431], ["N", 0.8333, 0.5, 0.2431], ["N", 0.0, 0.8333, 0.2431], ["N", 1.0, 0.3333, 0.2431], ["H", 0.3333, 1.0, 0.2656], ["H", 0.1667, 0.1667, 0.2656], ["H", 0.3333, 0.5, 0.2656], ["H", 0.5, 0.8333, 0.2656], ["H", 0.6667, 0.6667, 0.2656], ["H", 0.6667, 0.1667, 0.2656], ["H", 0.8333, 0.5, 0.2656], ["H", 0.0, 0.8333, 0.2656], ["H", 1.0, 0.3333, 0.2656], ["O", 0.1757, 0.3305, 0.9605], ["Dy", 0.082, 0.7446, 0.7495], ["Dy", 0.8543, 0.961, 0.8778], ["O", 0.6539, 0.2007, 0.9063], ["Hf", 0.1452, 0.5973, 0.8083], ["O", 0.9529, 0.9668, 0.7208], ["Dy", 0.4908, 0.1505, 0.937], ["N", 0.7969, 0.0994, 0.7169], ["O", 0.8404, 0.6909, 0.6598], ["O", 0.482, 0.1197, 0.7851], ["O", 0.1797, 0.5096, 0.9114], ["O", 0.2428, 0.7595, 0.8388], ["O", 0.5104, 0.988, 0.9583], ["Dy", 0.3349, 0.9409, 0.6864], ["Hf", 0.4474, 0.7925, 0.8546], ["O", 0.2611, 0.7789, 0.7789], ["O", 0.8497, 0.1475, 0.6583], ["O", 0.8754, 0.6659, 0.724], ["Dy", 0.0087, 0.871, 0.9343], ["O", 0.4073, 0.3046, 0.8477], ["O", 0.5018, 0.6191, 0.909], ["Hf", 0.6842, 0.6177, 0.7433], ["N", 0.3518, 0.0985, 0.8967], ["Dy", 0.561, 0.2285, 0.8669], ["O", 0.4938, 0.5513, 0.7644], ["N", 0.2683, 0.2412, 0.7784], ["O", 0.6313, 0.8052, 0.6552], ["O", 0.7061, 0.2753, 0.8306], ["O", 0.347, 0.5779, 0.8551], ["Hf", 0.8305, 0.3436, 0.9304], ["O", 0.4948, 0.1474, 0.7077], ["O", 0.0511, 0.0617, 0.9063], ["Dy", 0.0505, 0.2089, 0.8063], ["O", 0.4643, 0.0028, 0.8462], ["N", 0.2881, 0.3535, 0.8961], ["O", 0.2539, 0.5302, 0.7854], ["O", 0.7892, 0.3459, 0.7166], ["Hf", 0.8257, 0.4274, 0.8029], ["O", 0.5165, 0.9969, 0.6587], ["Dy", 0.1338, 0.6581, 0.9287], ["O", 0.9126, 0.5085, 0.9035], ["N", 0.4745, 0.4568, 0.6609], ["Dy", 0.0151, 0.8446, 0.6877], ["O", 0.035, 0.394, 0.8243], ["O", 0.7719, 0.7804, 0.7729], ["O", 0.9984, 0.5383, 0.7746], ["O", 0.8263, 0.7765, 0.9042], ["O", 0.3524, 0.8087, 0.8975], ["O", 0.1498, 0.7096, 0.7066], ["Dy", 0.6343, 0.06, 0.8051], ["O", 0.1636, 0.8476, 0.6565], ["Hf", 0.4402, 0.2961, 0.6861], ["Hf", 0.267, 0.9096, 0.8753], ["Dy", 0.672, 0.59, 0.9334], ["O", 0.8294, 0.0217, 0.8017], ["Hf", 0.2263, 0.1655, 0.8755], ["O", 0.6406, 0.4822, 0.886], ["O", 0.8558, 0.1854, 0.9585], ["O", 0.4746, 0.4771, 0.96], ["O", 0.6501, 0.3299, 0.6598], ["O", 0.083, 0.7879, 0.8957], ["O", 0.6624, 0.7994, 0.9576], ["O", 0.1704, 0.8425, 0.9582], ["Dy", 0.5986, 0.2572, 0.7479], ["O", 0.938, 0.2438, 0.9039], ["O", 0.1629, 0.384, 0.6588], ["O", 0.5867, 0.58, 0.8303], ["Dy", 0.0622, 0.21, 0.6863], ["Dy", 0.802, 0.5091, 0.686], ["Hf", 0.8145, 0.9797, 0.7544], ["Dy", 0.4877, 0.6388, 0.683], ["Dy", 0.1071, 0.3875, 0.8723], ["O", 0.327, 0.6765, 0.6595], ["O", 0.6181, 0.945, 0.7609], ["Dy", 0.8726, 0.6443, 0.8718], ["O", 0.994, 0.0043, 0.6606], ["N", 0.012, 0.18, 0.7565], ["Dy", 0.2614, 0.4109, 0.7472], ["O", 0.8594, 0.6887, 0.9604], ["O", 0.0812, 0.3918, 0.7146], ["Hf", 0.4698, 0.4966, 0.8707], ["O", 0.6623, 0.7517, 0.7167], ["O", 0.9845, 0.5062, 0.6617], ["N", 0.6721, 0.3498, 0.9551], ["O", 0.0626, 0.1743, 0.8535], ["Hf", 0.9059, 0.2806, 0.7394], ["O", 0.992, 0.4848, 0.9591], ["O", 0.0031, 0.0282, 0.963], ["Hf", 0.0172, 0.1844, 0.9372], ["Dy", 0.5303, 0.8363, 0.9281], ["Hf", 0.7055, 0.7781, 0.8145], ["Dy", 0.4703, 0.3918, 0.8007], ["Hf", 0.3257, 0.4864, 0.9326], ["O", 0.1964, 0.0022, 0.8458], ["Dy", 0.6861, 0.1701, 0.6821], ["O", 0.9403, 0.5857, 0.8296], ["O", 0.1079, 0.9288, 0.7755], ["O", 0.3378, 0.6635, 0.9562], ["Hf", 0.1626, 0.5587, 0.6859], ["O", 0.5927, 0.4355, 0.7181], ["O", 0.6272, 0.8843, 0.8803], ["Dy", 0.2834, 0.9684, 0.8051], ["O", 0.1942, 0.9603, 0.7198], ["O", 0.7786, 0.2541, 0.7746], ["N", 0.5424, 0.8152, 0.8149], ["O", 0.2599, 0.2518, 0.7118], ["Dy", 0.7885, 0.9375, 0.6842], ["O", 0.3333, 0.135, 0.6594], ["O", 0.3395, 0.6078, 0.719], ["Dy", 0.437, 0.7343, 0.7667], ["O", 0.6816, 0.4538, 0.7787], ["O", 0.8474, 0.8222, 0.845], ["Hf", 0.1494, 0.0852, 0.7473]]}, "definitions": "The barrier for holes is the channel's valence edge less the insulator's, and that for electrons is the insulator's conduction edge less the channel's. By our own rule, the glass's valence edge passes over one filled level for every 20 anions, which in oxides usually puts it 0.2 to 0.7 eV under the highest, and with nitrogen can put it further. Its conduction edge passes over up to as many empty levels that are spread over fewer than ten atoms.", "run_times": ["r²SCAN and HSE06 on the channel's crystal in our DFT code (4 atoms): 11 s on 16 vCPUs (Intel Xeon).", "melt, quench and vibrations of the glass with PET-MAD, 6 runs (97 atoms): 1,806 to 2,161 s each on 4 vCPUs (AMD EPYC).", "r²SCAN relaxation of the glass in our DFT code, 6 runs (97 atoms): 147 to 404 s each on 16 vCPUs (AMD EPYC, Intel Xeon).", "levels of the glass in our DFT code, once with HSE06 and twice with dielectric-dependent PBE0, 6 runs (97 atoms): 408 to 1,083 s each on 16 vCPUs (AMD EPYC, Intel Xeon).", "melt and quench of the insulator on the channel with PET-MAD, 10 runs (281 atoms): 650 to 1,600 s each on 16 vCPUs (AMD EPYC, Intel Xeon).", "r²SCAN relaxation of the stack in our DFT code, 10 runs (371 atoms): 415 to 814 s each on 16 vCPUs (AMD EPYC, Intel Xeon)."]}